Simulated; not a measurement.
{"material": "amorphous Si₆₆Zr₁₉Mg₁₅ oxynitride with 35% N", "nominal_atomic_percent": {"Mg": 5.83, "N": 21.4, "O": 39.75, "Si": 25.64, "Zr": 7.38}, "how_its_cells_were_made": "The learned potential PET-MAD-S 1.6 cooled 6 melts of about 103 atoms (starting temperature 3700 to 4200 K) at 82 to 92 K/ps, with its pressure corrected to DFT's, to 45% of their starting temperature, and then to 300 K in a few ps. VASP, in r²SCAN+rVV10 without spin, then relaxed each glass's atoms and volume at 0 K. Springs kept the hot anions from pairing. So fast a quench leaves more disorder than a real glass has, and the composition may really crystallise or unmix.", "cell": "Number 5 of 6. One cell's values scatter about the glass's.", "atoms_in_the_cell": {"Mg": 6, "N": 22, "O": 41, "Si": 26, "Zr": 8}, "structure": {"method": "A learned potential's quench, last relaxed in r²SCAN+rVV10 by our DFT code.", "cubic_cell_side_angstrom": 10.844, "positions_angstrom": {"Mg": [[3.25, 9.73, 1.69], [1.12, 1.58, 7.29], [9.95, 7.67, 8.23], [2.97, 5.73, 2.83], [9.15, 0.42, 7.41], [4.75, 4.53, 0.36]], "N": [[5.25, 9.06, 1.52], [10.29, 4.93, 2.46], [9.05, 3.65, 4.85], [8.74, 6.18, 4.36], [7.33, 4.51, 2.82], [2.36, 0.09, 6.37], [3.29, 2.98, 10.66], [5.07, 1.31, 6.36], [2.05, 4.05, 2.14], [3.05, 2.26, 8.16], [6.18, 1.83, 8.92], [6.72, 1.98, 4.21], [8.77, 8.93, 4.69], [10.42, 0.57, 0.26], [1.31, 4.58, 8.79], [4.04, 10.64, 8.44], [10.15, 0.56, 5.65], [1.31, 9.28, 1.07], [10.67, 2.27, 2.59], [9.82, 7.67, 2.29], [2.43, 10.1, 3.66], [7.98, 6.87, 8.2]], "O": [[6.7, 4.46, 5.58], [4.84, 6.07, 1.73], [5.93, 8.63, 7.48], [10.46, 1.48, 8.48], [10.08, 10.57, 2.78], [9.91, 8.94, 10.15], [5.74, 0.89, 0.89], [8.28, 1.57, 1.75], [3.53, 10.31, 10.73], [7.59, 6.2, 0.04], [1.94, 5.72, 6.22], [6.39, 3.51, 0.14], [7.64, 2.37, 6.78], [4.61, 3.3, 2.05], [1.36, 9.94, 9.29], [5.83, 10.19, 4.56], [3.78, 5.15, 9.43], [8.67, 2.63, 10.06], [2.98, 8.21, 5.68], [0.6, 3.39, 6.43], [10.32, 5.84, 7.04], [3.11, 7.97, 9.16], [0.64, 6.16, 0.38], [9.75, 5.48, 9.54], [9.68, 9.26, 7.16], [1.86, 1.97, 4.44], [2.68, 1.33, 1.92], [7.84, 9.93, 0.99], [0.63, 9.04, 5.17], [4.05, 6.04, 4.54], [0.19, 3.58, 0.2], [1.44, 6.95, 2.78], [7.1, 7.49, 2.93], [4.18, 6.45, 7.21], [5.48, 7.02, 9.51], [6.72, 7.03, 5.61], [7.2, 8.79, 9.84], [4.27, 1.23, 3.78], [8.5, 0.17, 9.4], [7.4, 4.42, 8.78], [7.29, 10.79, 6.98]], "Si": [[6.47, 1.33, 7.34], [8.93, 4.72, 3.47], [6.65, 7.84, 8.62], [0.3, 4.94, 10.17], [2.22, 9.64, 5.33], [3.0, 9.64, 9.33], [7.52, 3.01, 5.26], [9.64, 1.38, 9.83], [9.82, 1.03, 1.86], [3.09, 2.89, 1.55], [8.45, 9.69, 10.33], [0.81, 4.86, 7.08], [3.26, 6.62, 5.87], [2.79, 3.65, 9.15], [0.44, 9.92, 10.68], [3.62, 0.85, 7.18], [0.43, 3.65, 1.86], [10.02, 9.7, 5.6], [6.26, 10.28, 1.22], [8.69, 7.68, 3.53], [4.03, 6.66, 8.79], [2.7, 0.95, 3.55], [7.14, 3.02, 9.64], [8.15, 5.7, 9.47], [5.49, 0.95, 4.74], [0.1, 6.44, 1.95]], "Zr": [[6.22, 7.3, 1.08], [6.19, 5.83, 4.03], [10.73, 2.23, 4.71], [4.37, 1.22, 9.95], [6.65, 2.68, 2.15], [0.54, 9.07, 2.85], [6.92, 9.13, 5.78], [8.3, 5.68, 6.28]]}}, "density": {"method": "The volume that VASP's r²SCAN+rVV10 gave after the learned potential's quench.", "known_error": "It was 4% from the measured density (root mean square) in 45 oxide glasses and dense films.", "g_per_cm3": 3.35}, "thermal_conductivity": {"method": "Calculated by the harmonic theory of Allen and Feldman, in r²SCAN+rVV10 without spin, by our plane-wave PAW DFT code. That relaxed the cell's atoms again at its volume, to 0.003 eV/Å, and found its force constants by perturbation theory, at 500 eV and Γ. They were interpolated to 4×4×4 wavevectors, with the long-ranged forces of the Born charges. A mode's diffusivity sums its couplings to the others by the heat flux, and we gave that sum's delta function a Gaussian's standard deviation of 1.4 meV, which is four spacings of the lower half of the modes. The modes have Bose–Einstein statistics, and the structure is frozen at every temperature. Anharmonicity, the long free paths of sound waves, any electrons' heat and a film's interfaces are left out.", "known_error": "It usually reads low, and it failed its check on films. For about 55 bulk oxide glasses at room temperature, it gave a median 0.8 of the measured value, and 0.65 to 1.1 for eight in ten. About a quarter of those were measured as diffusivities, which we multiplied by our own heat capacities. For 19 oxide and nitride films the median was 0.8 too, but that range was 0.5 to 1.6, and it predicted the changes between one laboratory's films no better than assuming none. In–Zn and In–Ga–Zn oxides read 0.45 to 0.75, and no oxide of Hf or Zr could be checked. Other temperatures are nearly unchecked, and the cold values can be much lower still, as Si₃N₄'s was at 100 K.", "at_300_k_w_per_m_k": 0.963, "along_x_y_and_z_at_300_k_w_per_m_k": [0.979, 1.01, 0.903], "by_temperature_w_per_m_k": {"100 K": 0.438, "150 K": 0.636, "200 K": 0.779, "250 K": 0.884, "300 K": 0.963, "400 K": 1.07, "500 K": 1.14, "600 K": 1.18}}, "dielectric_response": {"method": "Perturbation theory in r²SCAN+rVV10 by our DFT code, on a shifted 2×2×2 mesh, with the ions' part from the harmonic modes at Γ. One soft mode can dominate that part in a cell.", "known_error": "These weren't themselves checked against measurements. In 356 oxide cells both constants were a median 2% above those of a method in VASP, whose static constant erred by about 25% against measured oxides. That one was 1.6 to 1.8 times too high for five of nine films with much La or Zr, and only 0.4 to 0.6 of the four highest measured constants, those of Nb₂O₅, SrTa₂O₆, LaLuO₃ and a bismuth borate.", "electronic_dielectric_constant": 3.48, "static_dielectric_constant": 9.33, "mean_born_charges_e": {"Mg": 2.13, "N": -2.37, "O": -2.01, "Si": 3.32, "Zr": 4.43}}, "run_times": ["r²SCAN+rVV10 relaxation, perturbation theory with a field and Allen–Feldman sums in our DFT code (103 atoms): 512 s on 16 vCPUs (AMD EPYC)."]}